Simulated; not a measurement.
{"formula": "Ti4VCo3", "space_group": "Pmmm", "property": "plasma frequency and Fermi velocity", "method": {"name": "r²SCAN", "program": "The DFT code and BoltzTraP2 26.3.1", "known_error": "In our tests on 28 metals, its plasma frequencies missed the measured ones by 13% in the median and were mostly too high, most of all in the magnets Fe and FeSn, at 1.7 and 2.6 times the measured."}, "notes": ["BoltzTraP2 interpolated the bands from 315 irreducible k-points. The sums over the Fermi surface are at 300 K, without spin–orbit coupling. The plasma frequency is Drude's, unscreened. All electrons are taken to have one mean free path λ, which isn't calculated. Correlations that make electrons heavier are left out.", "These are the figures of the magnetic order that is given, and can change much with that order.", "The remaining notes are on the crystal's structure and ground state.", "r²SCAN puts the magnetic metals Cr, Fe and Co too low in energy beside many of their compounds, so one that has been made can seem unstable, most of all where that element is among its competing phases.", "r²SCAN can give a metal moments that are too large, or that the real one lacks, and can choose the wrong order."], "values": {"plasma_frequency_eV": 3.34, "rms_fermi_velocity_1e5_m_per_s": 2.97, "resistivity_times_mean_free_path_1e-16_ohm_m2": 14.7, "lowest_plasma_frequency_eV": 2.97, "highest_plasma_frequency_eV": 3.51, "resistivity_times_mean_free_path_along_best_axis_1e-16_ohm_m2": 13.0, "resistivity_times_mean_free_path_along_worst_axis_1e-16_ohm_m2": 18.8, "spin_polarisation_of_current_percent": 27}, "structure": {"cell": {"a": 3.042, "b": 4.26, "c": 8.568}, "sites": [["Ti", "1a", 0, 0, 0], ["Ti", "1c", 0, 0, 0.5], ["Ti", "2r", 0, 0.5, 0.2583], ["V", "1f", 0.5, 0.5, 0], ["Co", "1h", 0.5, 0.5, 0.5], ["Co", "2s", 0.5, 0, 0.2521]], "relaxed_in": "r²SCAN", "starting_structure": "a calculated one from the Alexandria database"}, "ground_state": {"method": "r²SCAN", "program": "dft", "energy_above_hull_meV_per_atom": 32, "magnetic_order": "ferrimagnetic"}, "notes_on_the_results": {"notes": ["The plasma frequency is 3.51 eV along b, 3.50 along a and 2.97 along c, with a root mean square of 3.34.", "The resistivity times λ is 13.0 × 10⁻¹⁶ Ω m² along a, 13.5 along b and 18.8 along c, with a harmonic mean of 14.7.", "The mean plasma frequency is 2.02 eV for the spin of the positive moments and 2.65 eV for the spin of the negative moments, which add in squares. In these sums the two spins have 0.09 and 0.58 states per eV and atom, with root-mean-square velocities of 4.90 and 2.54 × 10⁵ m/s. With one relaxation time, the current's spin polarisation is 27%, in favour of the spin of the negative moments."]}, "run_times": {"this_property": ["r²SCAN single point with band energies, 3 runs (8 atoms, 800 k-points, spin-polarised): from 21 s (bands at 130 k-points) to 23 s (bands at 320 k-points) on 16 vCPUs (AMD EPYC), summing to 66 s.", "BoltzTraP2, band interpolation and Boltzmann transport, 2 runs (8 atoms): 7 s (15 bands, 130 irreducible k-points) and 8 s (14 bands, 315 irreducible k-points) on 4 vCPUs (AMD EPYC).", "Together these used 19 vCPU-minutes."]}}